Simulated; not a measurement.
{"formula": "Ca2Sn2Bi", "space_group": "P4/mbm", "property": "electric field gradients and quadrupole couplings", "method": {"name": "r²SCAN+rVV10", "program": "dft", "known_error": "In our tests on 74 crystals, 83 quadrupole couplings of various elements lay typically 10% from the measured ones, and within 25% four times in five, though small ones can be far off."}, "notes": ["The gradients are for atoms at rest. Vzz is the tensor's principal value of largest size. A coupling is the size of eQVzz/h, for the isotope's tabulated quadrupole moment Q (Stone, IAEA, INDC(NDS)-0833, 2021, and for Bi arXiv:2503.19488). The gradients are calculated with harder PAW data than usual, which can change the gradients at elements other than Bi by about a tenth.", "Spin–orbit coupling is left out, which can move the gradients at and beside Sn and Bi. In our tests it moved some heavy elements' by next to nothing, and Bi's in Bi₂Se₃ by over half."], "caution": "Some of these results are doubtful; see the notes after them.", "structure": {"cell": {"a": 8.086, "c": 4.566}, "sites": [["Ca", "4g", 0.1749, 0.6749, 0], ["Sn", "4h", 0.376, 0.876, 0.5], ["Bi", "2b", 0, 0, 0.5]], "relaxed_in": "r²SCAN+rVV10", "starting_structure": "a calculated one from the Alexandria database"}, "values": {"sites": {"Ca": {"Vzz_1e21_V_per_m2": 1.93, "asymmetry": 0.71, "isotope": "43Ca", "quadrupole_coupling_size_MHz": 1.9, "highest_NQR_line_MHz": 0.386}, "Sn": {"Vzz_1e21_V_per_m2": -16.5, "asymmetry": 0.11}, "Bi": {"Vzz_1e21_V_per_m2": -79.7, "asymmetry": 0.0, "Vzz_axis": "along c", "isotope": "209Bi", "quadrupole_coupling_size_MHz": 813, "highest_NQR_line_MHz": 136}}}, "ground_state": {"method": "r²SCAN+rVV10", "program": "dft", "energy_above_hull_meV_per_atom": 64, "magnetic_order": "none"}, "notes_on_the_results": {"notes": ["By Löwdin's projections, Bi's p orbital along the axis of Vzz holds 1.40 electrons, and the two across it 0.95 each on average. These counts move charge from anions to cations, so they compare only between sites with like neighbours, and to about 0.03 electron. In our tests such counts followed large changes of a gradient, but not always those of about 10%.", "At Ca and Sn, a coarser mesh of k-points may change the gradient by up to a quarter, or by 0.04 × 10²¹ V/m² where it is small."]}, "run_times": {"this_property": ["r²SCAN+rVV10 single point with electric field gradients, 2 runs (10 atoms, 800 eV cutoff): 58 s (1,274 k-points) and 64 s (648 k-points) on 16 vCPUs (AMD EPYC).", "r²SCAN+rVV10 single point (10 atoms, 300 k-points): 28 s on 4 vCPUs (AMD EPYC).", "Together these used 34 vCPU-minutes."]}}